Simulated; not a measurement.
{"formula": "ErSeF", "space_group": "Pnma", "property": "electric field gradients and quadrupole couplings", "method": {"name": "r²SCAN", "program": "our DFT code", "known_error": "In our tests on 74 crystals, 83 quadrupole couplings of various elements lay typically 10% from the measured ones, and within 25% four times in five, though small ones can be far off."}, "notes": ["The gradients are for atoms at rest. Vzz is the tensor's principal value of largest size. A site's number counts its element's sites in the structure's order.", "The remaining notes are on the crystal's structure and ground state.", "A real form can lie above another if it is made at high pressure or temperature. DFT can also misrank two forms, as r²SCAN puts rutile above anatase, and hcp Co above bcc.", "Er is calculated as trivalent, with its 4f electrons held in the core, so their moment and levels are left out. Its PAW file is pslibrary's, regenerated with an added f projector that was set by agreement with VASP.", "The gap in r²SCAN is usually too narrow, but the 4f levels that are left out, above all Pr's and Tb's, can really lie inside a wide gap, and make the real one narrower still."], "caution": "The crystal's structure or ground state is in some doubt; see the notes after the results.", "values": {"sites": {"Er1": {"Vzz_1e21_V_per_m2": null}, "Er2": {"Vzz_1e21_V_per_m2": null}, "Er3": {"Vzz_1e21_V_per_m2": null}, "Se1": {"Vzz_1e21_V_per_m2": 3.49, "asymmetry": 0.19}, "Se2": {"Vzz_1e21_V_per_m2": 2.5, "asymmetry": 0.11}, "Se3": {"Vzz_1e21_V_per_m2": 2.87, "asymmetry": 0.66}, "F1": {"Vzz_1e21_V_per_m2": -2.11, "asymmetry": 0.02, "Vzz_axis": "at 89° to its shortest bond (to Er)"}, "F2": {"Vzz_1e21_V_per_m2": -1.88, "asymmetry": 0.35, "Vzz_axis": "at 88° to its shortest bond (to Er)"}, "F3": {"Vzz_1e21_V_per_m2": -2.16, "asymmetry": 0.02, "Vzz_axis": "at 81° to its shortest bond (to Er)"}}}, "structure": {"cell": {"a": 9.887, "b": 4.022, "c": 18.625}, "sites": [["Er", "4c", 0.0751, 0.25, 0.0807], ["Er", "4c", 0.0912, 0.25, 0.4163], ["Er", "4c", 0.2586, 0.25, 0.7381], ["Se", "4c", 0.3343, 0.25, 0.0143], ["Se", "4c", 0.335, 0.25, 0.3398], ["Se", "4c", 0.4969, 0.25, 0.8213], ["F", "4c", 0.1864, 0.25, 0.1952], ["F", "4c", 0.3515, 0.25, 0.6287], ["F", "4c", 0.5073, 0.25, 0.5338]], "relaxed_in": "r²SCAN", "starting_structure": "a measured one from the Crystallography Open Database"}, "ground_state": {"method": "r²SCAN", "program": "our DFT code", "energy_above_hull_meV_per_atom": 21, "magnetic_order_without_4f_moments": "none"}, "notes_on_the_results": {"notes": ["In 10²¹ V/m², Vzz comes out as +7.35 (asymmetry 0.16) at Er1, −1.32 (asymmetry 0.79) at Er2 and +8.99 (asymmetry 0.43) at Er3. That isn't given as a value, since the 4f electrons are frozen as a round shell, which leaves out their own gradient.", "By Löwdin's projections, F1's p orbital along the axis of Vzz holds 1.89 electrons, and the two across it 1.85 each on average; F2's p orbital along the axis of Vzz holds 1.89 electrons, and the two across it 1.85 each on average; F3's p orbital along the axis of Vzz holds 1.90 electrons, and the two across it 1.85 each on average. These counts move charge from anions to cations, so they compare only between sites with like neighbours, and to about 0.03 electron. In our tests an imbalance of under 0.2 electron followed the gradient poorly.", "The remaining notes are on the crystal's structure and ground state.", "The crystal's relaxation moved far from the starting structure.", "The crystal lies 21 meV per atom above another structure of this formula, in space group Pnma too but with its atoms arranged differently."]}, "run_times": {"this_property": ["Our DFT code, r²SCAN single point with electric field gradients (36 atoms, 48 k-points): 31 s on 16 vCPUs (AMD EPYC).", "Our DFT code, r²SCAN single point (36 atoms, 48 k-points): 57 s on 16 vCPUs (AMD EPYC).", "Together these used 23 vCPU-minutes."]}}